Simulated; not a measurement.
{"formula": "TaMo3", "space_group": "Immm", "property": "plasma frequency and Fermi velocity", "method": {"name": "r²SCAN", "program": "The DFT code and BoltzTraP2 26.3.1", "known_error": "In our tests on 28 metals, its plasma frequencies missed the measured ones by 13% in the median and were mostly too high, most of all in the magnets Fe and FeSn, at 1.7 and 2.6 times the measured."}, "notes": ["BoltzTraP2 interpolated the bands from 1193 irreducible k-points. The sums over the Fermi surface are at 300 K, without spin–orbit coupling. The plasma frequency is Drude's, unscreened. All electrons are taken to have one mean free path λ, which isn't calculated. Correlations that make electrons heavier are left out."], "structure": {"cell": {"a": 3.184, "b": 4.501, "c": 9.013}, "sites": [["Ta", "2a", 0, 0, 0], ["Mo", "2c", 0.5, 0.5, 0], ["Mo", "4j", 0.5, 0, 0.2538]], "relaxed_in": "r²SCAN", "starting_structure": "a calculated one, made by putting other elements into a structure from the Materials Project or the Crystallography Open Database and relaxing it with the learned potential PET-OMat"}, "values": {"plasma_frequency_eV": 7.03, "rms_fermi_velocity_1e5_m_per_s": 8.48, "resistivity_times_mean_free_path_1e-16_ohm_m2": 8.97, "lowest_plasma_frequency_eV": 6.54, "highest_plasma_frequency_eV": 7.33, "resistivity_times_mean_free_path_along_best_axis_1e-16_ohm_m2": 8.17, "resistivity_times_mean_free_path_along_worst_axis_1e-16_ohm_m2": 10.5}, "ground_state": {"method": "r²SCAN", "program": "dft", "energy_above_hull_meV_per_atom": 10, "magnetic_order": "none"}, "notes_on_the_results": {"notes": ["The plasma frequency is 7.33 eV along b, 7.18 along a and 6.54 along c, with a root mean square of 7.03. On their own k-mesh, these sums have 0.42 states per eV and atom at the Fermi level.", "The resistivity times λ is 8.17 × 10⁻¹⁶ Ω m² along b, 8.56 along a and 10.5 along c, with a harmonic mean of 8.97.", "The remaining notes are on the crystal's structure and ground state.", "Another structure of this formula, one from Alexandria in space group Imma, lies 8 meV per atom below the crystal."]}, "run_times": {"this_property": ["r²SCAN single point with band energies, 4 runs (4 atoms, 648 k-points): from 12 s (bands at 188 k-points) to 21 s (bands at 520 k-points) on 4 vCPUs, summing to 65 s.", "r²SCAN single point with band energies (4 atoms, 648 k-points, bands at 1,193 k-points): 9 s on 16 vCPUs (AMD EPYC).", "BoltzTraP2, band interpolation and Boltzmann transport, 3 runs (4 atoms, 6 bands): from 12 s (188 irreducible k-points) to 16 s (1,193 irreducible k-points) on 4 vCPUs (AMD EPYC), summing to 40 s.", "Together these used 9.4 vCPU-minutes."]}}